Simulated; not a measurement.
{"formula": "Ti4ZnBi2", "space_group": "I4/mcm", "property": "magnetic ground state among collinear orders", "method": {"name": "r²SCAN", "program": "dft", "known_error": "On metals with no moment on V to Ni or in an f shell in our tests, it told rightly whether a magnet has a net moment or is an antiferromagnet in 4 of 7, gave moments to 7 of 18 that have no magnetic order, and made weak magnets' moments several times too large. Its competing phases and elements may have used any of our builds. Put on one zero, their energies agreed within 0.13 meV per atom in nine of ten, but about one magnetic run in fifty ended in another state."}, "notes": ["The moments are spins alone, and a site's is that within a sphere whose radius is about 0.4 of its atom's shortest bond.", "The values with spin–orbit coupling rest on a further run, with no atom moved and the spins started along c. All the others leave it out.", "r²SCAN can give a metal moments that are too large, or that the real one lacks, and can choose the wrong order."], "caution": "Some of these results are doubtful; see the notes after them.", "structure": {"cell": {"a": 10.629, "c": 5.008}, "sites": [["Ti", "16k", 0.0869, 0.2062, 0], ["Zn", "4a", 0, 0, 0.25], ["Bi", "8h", 0.1403, 0.6403, 0]], "relaxed_in": "r²SCAN", "starting_structure": "a calculated one, made by putting other elements into a structure from the Materials Project or the Crystallography Open Database and relaxing it with the learned potential PET-OMat"}, "values": {"magnetic_order": "ferromagnetic", "kind_of_order_is_decided_in_this_method": true, "net_moment_μB_per_formula_unit": 4.92, "magnetisation_T": 0.41, "site_moments_μB": {"Ti": 0.93, "Bi": -0.07}, "spin_polarisation_at_fermi_level_percent": -25, "with_spin_orbit": {"sizes_of_spin_moments_μB": {"Ti": 0.92}, "net_spin_moment_μB_per_formula_unit": 4.89}, "without_it_on_the_same_k_points": {"sizes_of_spin_moments_μB": {"Ti": 0.92}, "net_spin_moment_μB_per_formula_unit": 4.89}, "list_of_orders": [{"order": "parallel spins", "energy_meV_per_magnetic_atom": 0}, {"order": "spins opposed in none of the Ti–Ti pairs at 3.08 Å and 1/3 at 3.11 Å", "energy_meV_per_magnetic_atom": 24}, {"order": "spins opposed in all of the Ti–Ti pairs at 3.08 Å and none at 3.11 Å", "energy_meV_per_magnetic_atom": 37}, {"order": "spins opposed in none of the Ti–Ti pairs at 3.08 Å and all at 3.11 Å", "energy_meV_per_magnetic_atom": 42}]}, "ground_state": {"method": "r²SCAN", "program": "dft", "energy_above_hull_meV_per_atom": 0}, "notes_on_the_results": {"notes": ["By their coarse meshes of k-points, the list's energies can be several meV off.", "The polarisation is averaged over about 0.1 eV, and is negative since it favours the minority spin.", "This is the lowest state found from 11 collinear starts. The list's distances and energies, per Ti, are from rougher runs with fewer k-points, on the structure relaxed from parallel spins. With the two compared states relaxed and with the full k-points, the best other state (spins opposed in all of the pairs at 3.08 Å and none at 3.11 Å) lies 12.8 meV per Ti higher. The list leaves out further states, from +46 up.", "The best other state, which lay at +37 meV per Ti in the rougher runs, has relaxed into a structure that differs from the ground state's by a strain of up to 1.9% and shifts of up to 0.09 Å. A start with parallel spins that is relaxed from there reaches no clearly lower form."]}}